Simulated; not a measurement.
{"formula": "Sr6Bi2AsI3", "space_group": "C2/m", "property": "relaxed structure and formation energy", "method": {"name": "r²SCAN+rVV10", "program": "our DFT code"}, "notes": ["A learned potential took the relaxation's first steps, and DFT finished it. No distortion of lower symmetry was looked for, except any that an order of spins or orbitals brings, so the crystal may be unstable against one.", "The values with spin–orbit coupling rest on a further run, with no atom moved. All the others leave it out. In our tests on six compounds, our DFT code and VASP differed by 0.01 eV per atom on average in the coupling's effect on the formation energy.", "The hull is built from a list of measured and predicted phases of these elements, in the same method. Most of those were relaxed by a learned potential and then loosely by DFT, which in a few left the potential's cell as it was.", "Without spin–orbit coupling, which lowers free atoms of Tl, Pb, Bi and Po, the cohesive energy is too high.", "A label such as Sr1 counts that element's sites, in the structure's order.", "Our list of phases has no other structure of this formula, so none was compared.", "Without spin–orbit coupling, the gap in r²SCAN+rVV10 of a compound of Pb, Bi or Po can be far wider than the real one, as it is in PbTe and Bi₂Te₃.", "With spin–orbit coupling a gap in r²SCAN+rVV10 is usually too narrow, so it needn't be nearer the real one than the gap without."], "values": {"formation_energy_eV_per_atom": -1.544, "energy_above_hull_meV_per_atom": 15, "cohesive_energy_eV_per_atom": 3.56, "band_gap_eV": 1.4, "gap_is_direct": false, "least_direct_gap_eV": 1.53, "density_g_per_cm3": 5.0, "volume_Å3_per_atom": 38.7, "magnetic_order": "none", "formation_energy_with_spin_orbit_eV_per_atom": -1.528, "band_gap_with_spin_orbit_eV": 1.01, "least_direct_gap_with_spin_orbit_eV": 1.29, "dimensions_of_bonding": 3, "is_polar": false, "nearest_neighbours_Å": {"Sr–As": 3.1, "Sr–Bi": 3.27, "Sr–I": 3.52}, "neighbours": {"Sr1": "1 As at 3.10 Å, 2 Bi at 3.27 Å and 3 I (2 at 3.52 and 1 at 3.68 Å) [SrAsI₃, all to one side, with angles of 83, 85, 92 and 174°]", "Sr2": "1 As at 3.10 Å, 2 Bi at 3.27 Å and 3 I (2 at 3.52 and 1 at 3.68 Å) [SrAsI₃, all to one side, with angles of 83, 86, 92 and 174°]", "Bi": "6 Sr at 3.27 Å [octahedron, angles 80 to 97°]", "As": "6 Sr at 3.10 Å [AsSr₆ octahedron, angles 85 to 95°]", "I1": "6 Sr (4 at 3.52 and 2 at 3.68 Å) [ISr₆ octahedron, angles 81 to 99°]", "I2": "6 Sr (4 at 3.52 and 2 at 3.68 Å) [ISr₆ octahedron, angles 81 to 97°]"}, "lowest_mixture_of_other_formulas": [{"formula": "Sr2BiI", "space_group": "C2/c", "share_of_atoms": 0.667, "formation_energy_eV_per_atom": -1.484, "structure_is_from": "Alexandria"}, {"formula": "Sr2AsI", "space_group": "R-3m", "share_of_atoms": 0.333, "formation_energy_eV_per_atom": -1.707, "structure_is_by_analogy": true}], "energy_above_that_mixture_meV_per_atom": 15}, "structure": {"cell": {"a": 8.294, "b": 14.369, "c": 8.269, "beta": 109.51}, "sites": [["Sr", "4i", 0.2476, 0, 0.7907], ["Sr", "8j", 0.2286, 0.1586, 0.2101], ["Bi", "4g", 0, 0.3331, 0], ["As", "2a", 0, 0, 0], ["I", "2d", 0, 0.5, 0.5], ["I", "4h", 0, 0.1661, 0.5]], "relaxed_in": "r²SCAN+rVV10", "before_relaxation": {"source": "a calculated one from the Alexandria database", "space_group": "C2/m", "cell": {"a": 8.378, "b": 14.522, "c": 8.418, "beta": 109.33}, "sites": [["Sr", "4i", 0.2474, 0, 0.7929], ["Sr", "8j", 0.2272, 0.1579, 0.2078], ["Bi", "4g", 0, 0.333, 0], ["As", "2a", 0, 0, 0], ["I", "2d", 0, 0.5, 0.5], ["I", "4h", 0, 0.1647, 0.5]]}}, "notes_on_the_results": {"notes": ["Through its 1 As and 3 I, each Sr shares edges with 5 Sr, and corners with 10 Sr (Sr–As/I–Sr 85 to 180°). That count leaves out Bi.", "The formation energy is relative to fcc Sr (ferromagnetic in r²SCAN+rVV10, unlike the real metal; the moments lower that metal by about 8 meV per Sr atom), rhombohedral Bi, grey As and solid I₂.", "No moments survive from a start with parallel spins.", "The band gap is indirect, from Γ to the zone-boundary point k = (0.5, 0.5, −0.5). The least direct gap lies at the zone-boundary point k = (0, 1, 0). Here k is in the reciprocal axes of the conventional cell."], "on_the_method": {"known_error": "On compounds with a large volume per atom in our tests, it missed measured formation enthalpies by 0.06 eV per atom and volumes by 1.7% on average. Its competing phases and elements may have used any of our builds. Put on one zero, their energies agreed within 0.13 meV per atom in nine of ten, but about one magnetic run in fifty ended in another state."}}, "run_times": {"relaxation_and_ground_state": ["The learned potential PET-MAD, first guess at the structure, which DFT may not use (12 atoms): 11 s on 4 vCPUs (AMD EPYC).", "Our DFT code, r²SCAN+rVV10 single point, 2 runs (12 atoms): 15 s (18 k-points) and 46 s (3×3×3 k-mesh, spin-polarised) on 4 vCPUs (Intel Xeon).", "Our DFT code, r²SCAN+rVV10 relaxation, 2 runs (12 atoms): 21 s (100 k-points, 2 steps) and 24 s (3×3×3 k-mesh, 6 steps) on 16 vCPUs (Intel Xeon).", "Our DFT code, r²SCAN+rVV10 single point with band energies, 3 runs (12 atoms, 3×3×3 k-mesh): from 10 s (bands at 17 k-points) to 27 s (bands at 56 k-points) on 16 vCPUs (Intel Xeon), summing to 55 s.", "Our DFT code, r²SCAN+rVV10+SOC single point with band energies, 2 runs (12 atoms, 18 k-points): 18 s (bands at 11 k-points) and 42 s (with a search for the band edges over many further k-points) on 16 vCPUs.", "Together these used 47 vCPU-minutes."]}}